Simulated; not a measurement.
{"formula": "Y2NiTiO6", "space_group": "R3", "property": "Bader charges", "method": {"name": "r²SCAN+U (U = 2.4 eV on Ni and 1.4 eV on Ti), with Bader's analysis of the density", "program": "our DFT code", "known_error": "In our tests on over 100 crystals, our DFT code's and VASP's mean charges of an element differed by 0.01 e in the median, and by about 0.3 e at most, in perchlorates, where our DFT code's match a calculation with all the electrons."}, "notes": ["A Bader charge is not an oxidation state: in a salt it's usually smaller, and in an alloy it also counts how the atoms share the space.", "Our own script averages the atoms' charges, and gives any maximum of the density on a bond between two like atoms of a non-metal or metalloid to those atoms.", "The remaining notes are on the crystal's structure and ground state.", "In our tests on oxides of divalent Mn or Ni, the gap in r²SCAN with a U was mostly too narrow, by up to 1.8 eV.", "r²SCAN+U can choose the wrong magnetic order, or give one to a crystal that really has none."], "structure": {"cell": {"a": 5.44, "c": 13.632}, "sites": [["Y", "3a", 0, 0, 0], ["Y", "3a", 0, 0, 0.4985], ["Ni", "3a", 0, 0, 0.7238], ["Ti", "3a", 0, 0, 0.2241], ["O", "9b", 0.0691, 0.7339, 0.2932], ["O", "9b", 0.0758, 0.36, 0.7961]], "relaxed_in": "r²SCAN+U (U = 2.4 eV on Ni and 1.4 eV on Ti)", "starting_structure": "a calculated one from the Alexandria database"}, "values": {"mean_charges_e": {"Y": 2.24, "Ni": 1.33, "Ti": 2.35, "O": -1.36}, "mean_basin_volumes_Å3": {"Y": 12.6, "Ni": 8.8, "Ti": 6.7, "O": 12.6}}, "ground_state": {"method": "r²SCAN+U", "program": "our DFT code", "energy_above_hull_meV_per_atom": 54, "magnetic_order": "antiferromagnetic"}, "run_times": {"this_property": ["Our DFT code, r²SCAN+U single point with Bader charges (20 atoms, 196 k-points, spin-polarised): 30 s on 16 vCPUs (AMD EPYC)."]}}